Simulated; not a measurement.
{"formula": "Ba8Te4Se3S", "space_group": "R-3m", "property": "effective masses", "method": {"name": "r²SCAN+rVV10 without spin–orbit coupling or phonons, as the bare bands' conductivity masses, averaged over each edge's carriers at 300 K", "program": "The DFT code and BoltzTraP2 26.3.1", "known_error": "In our tests against HSE06 with spin–orbit coupling, r²SCAN's mean masses were 8% off for the electrons of 12 semiconductors and 13% off for the holes of nine, which were mostly too light."}, "notes": ["A carrier's mass is the harmonic mean over directions.", "The distance to the next band is the least at one k-point, among the states within 0.1 eV of the edge.", "Spin–orbit coupling on its heavy atoms can change the masses markedly.", "Spin–orbit coupling splits a degenerate valence top, and can make the holes' density-of-states mass lighter.", "The calculated cell is nearly 4 copies of a smaller one. That folds the bands, so the next band can be the same one, brought from another wavevector.", "The remaining notes are on the crystal's structure and ground state.", "The gap in r²SCAN+rVV10 is typically 20 to 30% too narrow, by our tests.", "With spin–orbit coupling a gap in r²SCAN+rVV10 is usually too narrow, so it needn't be nearer the real one than the gap without."], "structure": {"cell": {"a": 9.579, "c": 23.565}, "sites": [["Ba", "6c", 0, 0, 0.245], ["Ba", "18h", 0.1648, 0.8352, 0.5775], ["Te", "3a", 0, 0, 0], ["Te", "9e", 0.5, 0, 0], ["Se", "9d", 0.5, 0, 0.5], ["S", "3b", 0, 0, 0.5]], "relaxed_in": "r²SCAN+rVV10", "starting_structure": "a calculated one from the Alexandria database"}, "values": {"electron_mass_mₑ": 0.42, "electron_masses_by_direction_mₑ": {"in the ab plane": 0.41, "along c": 0.43}, "electron_density_of_states_mass_mₑ": 0.97, "effective_density_of_conduction_states_at_300_K_per_cm3": 2.4e+19, "distance_to_the_next_conduction_band_eV": 0.0, "hole_mass_mₑ": 0.8, "hole_masses_by_direction_mₑ": {"in the ab plane": 0.71, "along c": 1.1}, "hole_density_of_states_mass_mₑ": 1.4, "effective_density_of_valence_states_at_300_K_per_cm3": 4e+19, "distance_to_the_next_valence_band_eV": 0.0}, "ground_state": {"method": "r²SCAN+rVV10", "program": "dft", "energy_above_hull_meV_per_atom": 19, "magnetic_order": "none"}, "notes_on_the_results": {"notes": ["Two bands meet at the conduction bottom.", "Two bands meet at the valence top."]}, "run_times": {"this_property": ["r²SCAN+rVV10 single point with band energies, 6 runs (16 atoms, 16 k-points): from 10 s (bands at 16 k-points) to 55 s (bands at 320 k-points) on 16 vCPUs (AMD EPYC), summing to 3.2 min.", "BoltzTraP2, band interpolation and Boltzmann transport (16 atoms, 12 bands, 397 irreducible k-points): 11 s on 4 vCPUs (AMD EPYC).", "Together these used 52 vCPU-minutes."]}}